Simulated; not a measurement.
{"formula": "LaNiAl9", "space_group": "P6_3/mmc", "property": "optical response and colour of a metal", "method": {"name": "r²SCAN", "program": "dft", "known_error": "In our tests on 21 metals, its reflectance near 633 nm missed the measured one by 4 percentage points in the median, but by 19 to 28 in copper, TiN and AuAl₂, and in an earlier test by 38 in VN."}, "notes": ["The spectrum is that of independent particles, without local fields or spin–orbit coupling. The free electrons' damping isn't calculated, but taken as 0.1 eV. The transitions between bands are smeared by 0.1 eV, and their lifetimes, which would smooth peaks and dips, are left out.", "A reflectance is a flat surface's at normal incidence, and the colour is that of its mirror reflection in daylight. They and ε are means over polarisations. The film is free-standing and has that mean ε, and the sunlight is AM1.5G. The sphere is far smaller than the wavelength, and a value for a range is a mean over photon energy.", "r²SCAN misplaces the f levels of La, so the transitions from or to them are unreliable.", "The lowest plasmon is taken as the first energy at which ε₁ rises through zero with an ε₂ under 2, or under 5 if that zero is sharp. The strongest peak of energy loss can lie far higher. Over 8 eV ε₁ often grazes zero, so the plasmon can be many eV wide, and another zero could have counted. Its energy hasn't been tested against measurement."], "structure": {"cell": {"a": 7.457, "c": 8.041}, "sites": [["La", "2b", 0, 0, 0.25], ["Ni", "2c", "1/3", "2/3", 0.25], ["Al", "6h", 0.5246, 0.0492, 0.25], ["Al", "12k", 0.2093, 0.4186, 0.0159]], "relaxed_in": "r²SCAN", "starting_structure": "a guess, made by putting other elements into another crystal's structure, and relaxing or resizing it with learned potentials"}, "values": {"unscreened_plasma_energy_of_free_electrons_eV": 4.01, "least_unscreened_plasma_energy_over_polarisations_eV": 3.31, "polarisation_of_plasmon_and_onset": "across c", "lowest_plasmon_eV": 14.63, "interband_onset_eV": null, "reflectance_percent": {"450 nm": 68, "550 nm": 72, "633 nm": 73, "650 nm": 73}, "permittivity_at_633_nm": {"ε1": -19, "ε2": 34}, "interband_ε2": {"0.5 eV": 130, "0.75 eV": 105, "1 eV": 69, "1.25 eV": 60, "1.5 eV": 53, "2 eV": 33, "3 eV": 18, "5 eV": 5.3}, "plasmonic_quality_−ε1/ε2_at_633_nm": 0.56, "colour_CIELAB": {"L*": 88, "a*": 0, "b*": 3, "C*": 3}, "sunlight_absorbed_by_an_opaque_piece_percent": 27, "daylight_through_a_10_nm_film_percent": 14, "width_of_hyperbolic_range_eV": 0.0, "absorption_of_a_small_sphere_in_water_um2_per_um3": {"400 to 700 nm": 9.2, "700 to 1350 nm": 2.5}, "mean_interband_ε2_from_800_to_2500_nm": 80}, "ground_state": {"method": "r²SCAN", "program": "dft", "energy_above_hull_meV_per_atom": 17, "magnetic_order": "none"}, "notes_on_the_results": {"notes": ["The free electrons' plasma energy is 4.01 eV (4.3 across c and 3.3 along c). The plasmon is given for light polarised across c, where the crystal conducts best. With the transitions between bands, the lowest plasmon lies at 14.63 eV, where that polarisation's ε₁ rises through zero and ε₂, with the free electrons' part, is 0.21.", "For light polarised across c, the ε₂ of the transitions between bands is already over 1 at 0.3 eV, the lowest energy that is looked at, so no onset is given. A clear window, in which it stays under 1 just above the plasmon, is looked for only where the plasmon lies under 5 eV.", "At 633 nm, by axis, ε is −26 + 34i across c and −5.4 + 35i along c. Depending on the polarisation, it reflects 77% across c and 65% along c, a contrast of 12 points.", "The absorption of a small sphere of it in water has no strong, clear peak between 0.5 and 5 eV, but rises to 59 μm² per μm³ by 5 eV. The sphere's plasmon needs ε₁ near −3.5 and a small ε₂.", "From 0.49 eV to 0.64 eV, ε₁ is negative for one polarisation and positive for another, and that is the widest of several such stretches. But to count as hyperbolic it has to be larger in size than ε₂ in both, and no such range is 0.05 eV wide. Within that stretch it comes nearest at 0.56 eV, where ε is −19 + 148i across c and 9.4 + 110i along c."]}, "run_times": {"this_property": ["r²SCAN single point with independent-particle optics (22 atoms, 6×6×6 k-mesh, 208 bands, k·p interpolation between the k-points): 3.2 min on 4 vCPUs (AMD EPYC)."]}}